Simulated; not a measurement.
{"formula": "BaSrSi2", "space_group": "Pmc2_1", "property": "plasma frequency and Fermi velocity", "method": {"name": "r²SCAN", "program": "The DFT code and BoltzTraP2 26.3.1", "known_error": "In our tests on 28 metals, its plasma frequencies missed the measured ones by 13% in the median and were mostly too high, most of all in the magnets Fe and FeSn, at 1.7 and 2.6 times the measured."}, "notes": ["BoltzTraP2 interpolated the bands from 162 irreducible k-points. The sums over the Fermi surface are at 300 K, without spin–orbit coupling. The plasma frequency is Drude's, unscreened. All electrons are taken to have one mean free path λ, which isn't calculated. Correlations that make electrons heavier are left out."], "caution": "The crystal's structure or ground state is in some doubt; see the notes after the results.", "structure": {"cell": {"a": 4.095, "b": 6.306, "c": 9.159}, "sites": [["Ba", "2a", 0, 0.1437, 0], ["Sr", "2b", 0.5, 0.3578, 0.3633], ["Si", "2a", 0, 0.3629, 0.651], ["Si", "2b", 0.5, 0.1548, 0.7059]], "relaxed_in": "r²SCAN", "starting_structure": "a calculated one from the Alexandria database"}, "values": {"plasma_frequency_eV": 1.69, "rms_fermi_velocity_1e5_m_per_s": 4.08, "resistivity_times_mean_free_path_1e-16_ohm_m2": 74.7, "lowest_plasma_frequency_eV": 1.12, "highest_plasma_frequency_eV": 2.27, "resistivity_times_mean_free_path_along_best_axis_1e-16_ohm_m2": 46.7, "resistivity_times_mean_free_path_along_worst_axis_1e-16_ohm_m2": 129}, "ground_state": {"method": "r²SCAN", "program": "dft", "energy_above_hull_meV_per_atom": 26, "magnetic_order": "none"}, "notes_on_the_results": {"notes": ["The plasma frequency is 2.27 eV along a, 1.46 along c and 1.12 along b, with a root mean square of 1.69. On their own k-mesh, these sums have 0.19 states per eV and atom at the Fermi level.", "The resistivity times λ is 46.7 × 10⁻¹⁶ Ω m² along a, 91.3 along c and 129 along b, with a harmonic mean of 74.7.", "The remaining notes are on the crystal's structure and ground state.", "Another structure of this formula, one from our own calculations in space group Pmmn, lies 25 meV per atom below the crystal."]}, "run_times": {"this_property": ["r²SCAN single point with band energies (8 atoms, 210 k-points, bands at 69 k-points): 28 s on 4 vCPUs (AMD EPYC).", "r²SCAN single point with band energies, 2 runs (8 atoms, 210 k-points): 10 s (bands at 162 k-points) and 12 s (bands at 320 k-points) on 16 vCPUs (AMD EPYC).", "BoltzTraP2, band interpolation and Boltzmann transport, 2 runs (8 atoms, 5 bands): 3 s (69 irreducible k-points) and 3 s (162 irreducible k-points) on 4 vCPUs (AMD EPYC).", "Together these used 8.1 vCPU-minutes."]}}